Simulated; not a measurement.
{"formula": "Hf7ZrO16", "space_group": "P1", "property": "effective masses", "method": {"name": "r²SCAN without spin–orbit coupling or phonons, as the bare bands' conductivity masses, averaged over each edge's carriers at 300 K", "program": "The DFT code and BoltzTraP2 26.3.1"}, "notes": ["A carrier's mass is the harmonic mean over directions.", "The distance to the next band is the least at one k-point, among the states within 0.1 eV of the edge.", "The calculated cell is nearly 2 copies of a smaller one. That folds the bands, so the next band can be the same one, brought from another wavevector.", "The remaining notes are on the crystal's structure and ground state.", "The gap in r²SCAN is typically 20 to 30% too narrow, by our tests."], "caution": "Some of these results are doubtful; see the notes after them.", "values": {"electron_mass_mₑ": 3.2, "electron_masses_by_direction_mₑ": {"at 36° from b": 2.5, "at 32° from the normal to the ac plane": 3.0, "at 21° from c": 5.0}, "electron_density_of_states_mass_mₑ": 4.9, "effective_density_of_conduction_states_at_300_K_per_cm3": 2.7e+20, "distance_to_the_next_conduction_band_eV": 0.07, "hole_mass_mₑ": 2.2, "hole_masses_by_direction_mₑ": {"at 2° from the normal to the ab plane": 1.2, "at 44° from b": 2.6, "at 44° from a": 6.9}, "hole_density_of_states_mass_mₑ": 2.7, "effective_density_of_valence_states_at_300_K_per_cm3": 1.1e+20, "distance_to_the_next_valence_band_eV": 0.04}, "structure": {"cell": {"a": 7.137, "b": 7.146, "c": 7.276, "alpha": 119.25, "beta": 119.16, "gamma": 90.33}, "sites": [["Hf", "1a", 0, 0, 0], ["Hf", "1a", 0.0167, 0.0165, 0.4999], ["Hf", "1a", 0.0326, 0.5323, 0.5653], ["Hf", "1a", 0.0493, 0.5493, 0.065], ["Hf", "1a", 0.4997, 0.4991, 0.0001], ["Hf", "1a", 0.5324, 0.0313, 0.5646], ["Hf", "1a", 0.5497, 0.0486, 0.0646], ["Zr", "1a", 0.5174, 0.5161, 0.5013], ["O", "1a", 0.0004, 0.8604, 0.6645], ["O", "1a", 0.1216, 0.3709, 0.7642], ["O", "1a", 0.1782, 0.928, 0.3012], ["O", "1a", 0.1861, 0.5481, 0.398], ["O", "1a", 0.3207, 0.1787, 0.1639], ["O", "1a", 0.3693, 0.7268, 0.8975], ["O", "1a", 0.389, 0.1384, 0.8005], ["O", "1a", 0.4096, 0.6602, 0.2634], ["O", "1a", 0.5011, 0.359, 0.6654], ["O", "1a", 0.6224, 0.8726, 0.7653], ["O", "1a", 0.6784, 0.4272, 0.2992], ["O", "1a", 0.6877, 0.0481, 0.3991], ["O", "1a", 0.8202, 0.6811, 0.1643], ["O", "1a", 0.8688, 0.2279, 0.8988], ["O", "1a", 0.8918, 0.6402, 0.802], ["O", "1a", 0.9104, 0.1598, 0.2646]], "relaxed_in": "r²SCAN", "starting_structure": "an ordered model of a disordered alloy, made by putting other elements into a structure from the Materials Project or the Crystallography Open Database and relaxing it with the learned potential PET-OMat"}, "ground_state": {"method": "r²SCAN", "program": "dft", "energy_above_hull_meV_per_atom": 20, "magnetic_order": "none"}, "notes_on_the_results": {"on_the_method": {"known_error": "We have no test on bands as narrow as its electrons', whose masses depend strongly on the functional, and whose real carriers often hop as small polarons, while in our tests the holes' masses of nine semiconductors were 13% off HSE06's."}}, "run_times": {"this_property": ["r²SCAN single point with band energies, 6 runs (24 atoms, 48 k-points): from 15 s (bands at 1 k-point) to 79 s (bands at 320 k-points) on 16 vCPUs (AMD EPYC), summing to 5.2 min.", "BoltzTraP2, band interpolation and Boltzmann transport (24 atoms, 10 bands, 634 irreducible k-points): 9 s on 4 vCPUs (Intel Xeon).", "Together these used 83 vCPU-minutes."]}}